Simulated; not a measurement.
{"material": "amorphous B₀.₈Dy₀.₂O₁.₅ on 4H-SiC", "family": "amorphous insulators on GaN and silicon carbide", "design": {"channel": "4H-SiC", "host": "B", "guest": "Dy", "share": 0.2, "nitrogen": 0}, "what": "one cell of amorphous B₀.₈Dy₀.₂O₁.₅", "formula": "Dy10B40O75", "method": "Quenched from the melt with the learned potential PET-MAD, which also gave the vibrations, and relaxed with its cell in r²SCAN (our DFT code). The gap with vibrations is from one snapshot, so its difference from the gap at rest is noisy. A gap is at Γ. It passes over one filled level for every 20 anions, and up to as many empty ones that are spread over fewer than ten atoms. The optical permittivity is from r²SCAN in VASP.", "check_against_measurements": {"summary": "Barriers for holes were compared with 18 photoemission values from three groups, mostly of simple oxides on GaN. A change of insulator within one group's values was 0.63 eV off, against 1.03 eV for predicting no change, but among the metal oxides alone it was hardly better than predicting no change. Barriers for electrons failed the same check (1.6 eV off, no better than no change), and oxynitrides, the interface's own dipole and the other properties are unchecked.", "properties": {"barrier for holes": {"bar": "missed, with an error in a change of 0.63 eV, where 0.5 was allowed and predicting no change gives 1.03", "least_change_taken_as_resolved": "0.65 eV"}}, "failed": {"barrier for electrons": "an error in a change of 1.63 eV, against a bar of 0.50 and 1.60 for predicting no change"}}, "known_limit": "Against 12 measured cases on GaN and SiC, ten of this method's conduction edges were within about 0.8 eV, as often high as low. MgO's was about 3 eV too low, and that of an oxide of Al and Ti 1.5 eV too high. So a change in the barrier for electrons between insulators was no better than predicting none. Where our DFT code holds a lanthanide's 4f shell in the core, it uses pslibrary's PAW files with an added f projector. That projector was set by agreement with VASP, so a repeat in VASP isn't wholly independent.", "caveats": ["The learned potential treated Dy as Y. DFT has Dy with its 4f shell in the core, so the edges leave out any 4f levels.", "By our own rule, a cell is partly crystallised if its cations' strongest Bragg peak is over half a perfect crystal's. Glassy ones have 0.15 to 0.4 of it, and some lie between.", "The hybrid's gaps of these glasses can miss those of real films by about 2 eV either way. Silica's is 9.9 eV against a measured 8.9 (Afanas'ev and Stesmans, 2000), and MgO's barriers on GaN are 2.3 eV for holes and 0.1 for electrons, against a measured 1.2 and 2.8 (Supardan and colleagues, 2019)."], "quench_ps": 14.7, "partly_crystallised": false, "density_g_cm3": 3.294, "optical_permittivity_zz": 2.428, "gap_ev": {"r2scan": 5.397, "hse06": 6.5, "dielectric_dependent_pbe0": 8.818, "dielectric_dependent_pbe0_with_vibrations": 8.315}, "cations": {"B": {"anions_around": 3.0, "median_bond_angstrom": 1.371}, "Dy": {"anions_around": 7.0, "median_bond_angstrom": 2.316}}, "largest_force_left_ev_angstrom": 0.045, "structure_from_learned_potential": {"lattice_angstrom": [[11.911, 0.0, 0.0], [0.0, 11.911, 0.0], [0.0, 0.0, 11.911]], "sites_fractional": [["B", 0.4389, 0.0138, 0.4204], ["O", 0.8395, 0.8874, 0.2766], ["O", 0.1055, 0.7356, 0.6208], ["O", 0.2287, 0.8128, 0.8241], ["B", 0.4643, 0.2651, 0.7083], ["O", 0.6646, 0.3166, 0.8242], ["O", 0.2179, 0.5009, 0.9389], ["B", 0.7825, 0.5386, 0.9271], ["O", 0.9123, 0.6256, 0.3329], ["Dy", 0.9771, 0.9364, 0.3806], ["B", 0.1735, 0.2776, 0.8211], ["O", 0.2069, 0.0875, 0.0575], ["O", 0.1866, 0.2002, 0.7361], ["B", 0.2272, 0.0948, 0.7573], ["O", 0.163, 0.2901, 0.2774], ["B", 0.5367, 0.0216, 0.086], ["O", 0.5905, 0.766, 0.7271], ["O", 0.4524, 0.9468, 0.1008], ["O", 0.2822, 0.4453, 0.2285], ["O", 0.7481, 0.75, 0.1568], ["O", 0.7609, 0.1538, 0.8757], ["B", 0.5974, 0.572, 0.4183], ["O", 0.547, 0.9697, 0.419], ["Dy", 0.2248, 0.8931, 0.0001], ["O", 0.9525, 0.0117, 0.5475], ["B", 0.7606, 0.8132, 0.2589], ["O", 0.636, 0.6622, 0.4854], ["O", 0.5425, 0.1286, 0.1359], ["B", 0.5859, 0.1292, 0.602], ["O", 0.7945, 0.4767, 0.0115], ["B", 0.9421, 0.9146, 0.9322], ["B", 0.1792, 0.8814, 0.2852], ["O", 0.7182, 0.961, 0.8468], ["B", 0.6649, 0.763, 0.4451], ["B", 0.9929, 0.9781, 0.6402], ["O", 0.8893, 0.0196, 0.937], ["B", 0.4557, 0.8263, 0.0906], ["B", 0.5644, 0.2932, 0.876], ["O", 0.9555, 0.7697, 0.4755], ["O", 0.2706, 0.6586, 0.2965], ["B", 0.9583, 0.2035, 0.2873], ["B", 0.0932, 0.3342, 0.3632], ["B", 0.8292, 0.3064, 0.6169], ["O", 0.6203, 0.0208, 0.6], ["O", 0.1186, 0.6163, 0.1796], ["B", 0.2079, 0.6805, 0.6081], ["O", 0.3659, 0.77, 0.0558], ["B", 0.0642, 0.6613, 0.0805], ["O", 0.3999, 0.3106, 0.6267], ["B", 0.5481, 0.5094, 0.1467], ["O", 0.0953, 0.5674, 0.7864], ["O", 0.3993, 0.0786, 0.3361], ["O", 0.4109, 0.8504, 0.7674], ["O", 0.9754, 0.5982, 0.5289], ["Dy", 0.0697, 0.4616, 0.6136], ["O", 0.6789, 0.8536, 0.518], ["B", 0.9897, 0.7134, 0.5857], ["O", 0.5522, 0.8623, 0.898], ["B", 0.3572, 0.2677, 0.5265], ["O", 0.5685, 0.4171, 0.2167], ["O", 0.3742, 0.3234, 0.4297], ["O", 0.1518, 0.3841, 0.7867], ["B", 0.6655, 0.4161, 0.297], ["O", 0.7649, 0.6039, 0.846], ["B", 0.7409, 0.2338, 0.7975], ["O", 0.5525, 0.248, 0.9801], ["B", 0.6142, 0.9475, 0.5109], ["B", 0.6067, 0.209, 0.0721], ["O", 0.2954, 0.1704, 0.5291], ["O", 0.9848, 0.2959, 0.3536], ["O", 0.9246, 0.3592, 0.6323], ["O", 0.0308, 0.9447, 0.7317], ["O", 0.4613, 0.5236, 0.0819], ["O", 0.1137, 0.7839, 0.2903], ["O", 0.3007, 0.7298, 0.6549], ["O", 0.1391, 0.7116, 0.0102], ["O", 0.2371, 0.0606, 0.8677], ["O", 0.0503, 0.9071, 0.9607], ["O", 0.6779, 0.7774, 0.3323], ["O", 0.8648, 0.2098, 0.2178], ["O", 0.231, 0.9141, 0.1905], ["Dy", 0.3123, 0.5147, 0.4064], ["B", 0.1564, 0.4914, 0.8469], ["O", 0.6254, 0.0053, 0.014], ["Dy", 0.2913, 0.5834, 0.0815], ["B", 0.7936, 0.0455, 0.8859], ["B", 0.5182, 0.8207, 0.7893], ["O", 0.1342, 0.4022, 0.4424], ["O", 0.7722, 0.3894, 0.2359], ["O", 0.6813, 0.5157, 0.359], ["Dy", 0.766, 0.7684, 0.7623], ["Dy", 0.4758, 0.2439, 0.2929], ["O", 0.602, 0.1973, 0.5098], ["O", 0.6366, 0.5925, 0.1493], ["O", 0.2168, 0.58, 0.5553], ["O", 0.5539, 0.7794, 0.1279], ["O", 0.1799, 0.244, 0.9308], ["O", 0.5261, 0.1668, 0.692], ["O", 0.3288, 0.2519, 0.1898], ["O", 0.2675, 0.0301, 0.6726], ["O", 0.7652, 0.3218, 0.5193], ["B", 0.6381, 0.7077, 0.144], ["B", 0.2061, 0.1343, 0.9567], ["O", 0.7027, 0.247, 0.1151], ["O", 0.9188, 0.7316, 0.6769], ["Dy", 0.2152, 0.0981, 0.2445], ["O", 0.0184, 0.1072, 0.2904], ["B", 0.2604, 0.3358, 0.2276], ["O", 0.638, 0.3153, 0.3662], ["B", 0.3116, 0.0646, 0.5726], ["B", 0.9439, 0.6587, 0.4323], ["B", 0.1682, 0.6848, 0.26], ["B", 0.6733, 0.2805, 0.4706], ["O", 0.3794, 0.9911, 0.5177], ["O", 0.7874, 0.2283, 0.6943], ["O", 0.9572, 0.6373, 0.0644], ["O", 0.4681, 0.3101, 0.8136], ["O", 0.8884, 0.8229, 0.8891], ["B", 0.6289, 0.941, 0.9185], ["O", 0.1641, 0.9569, 0.3697], ["Dy", 0.0545, 0.7531, 0.8205], ["O", 0.4895, 0.5454, 0.4154], ["B", 0.7825, 0.2826, 0.1907], ["B", 0.3106, 0.7984, 0.7473], ["Dy", 0.8362, 0.5694, 0.18]]}, "structure_after_r2scan": {"lattice_angstrom": [[12.19, -0.097, -0.408], [-0.097, 11.719, 0.149], [-0.408, 0.149, 11.511]], "sites_fractional": [["B", 0.4401, 0.0067, 0.4287], ["O", 0.8467, 0.8986, 0.2518], ["O", 0.0992, 0.7429, 0.6173], ["O", 0.2202, 0.8156, 0.8272], ["B", 0.4576, 0.2662, 0.7024], ["O", 0.6706, 0.3201, 0.8209], ["O", 0.2093, 0.4956, 0.9481], ["B", 0.7736, 0.5332, 0.8968], ["O", 0.9051, 0.6333, 0.3146], ["Dy", 0.9791, 0.9472, 0.372], ["B", 0.1705, 0.276, 0.8111], ["O", 0.2021, 0.0837, 0.0614], ["O", 0.1787, 0.198, 0.7243], ["B", 0.2203, 0.092, 0.7516], ["O", 0.1704, 0.2938, 0.2726], ["B", 0.5396, 0.0179, 0.097], ["O", 0.5791, 0.7731, 0.735], ["O", 0.4538, 0.9453, 0.1093], ["O", 0.2943, 0.4476, 0.233], ["O", 0.7367, 0.754, 0.1524], ["O", 0.7434, 0.1458, 0.8872], ["B", 0.6039, 0.5715, 0.4204], ["O", 0.543, 0.956, 0.4353], ["Dy", 0.2217, 0.8919, 0.0076], ["O", 0.9422, 0.024, 0.5358], ["B", 0.767, 0.8225, 0.252], ["O", 0.6468, 0.6645, 0.4879], ["O", 0.5431, 0.1302, 0.1374], ["B", 0.583, 0.1289, 0.6104], ["O", 0.7859, 0.4746, 0.9895], ["B", 0.9406, 0.9144, 0.9266], ["B", 0.1811, 0.8769, 0.2984], ["O", 0.711, 0.9487, 0.8668], ["B", 0.6799, 0.7684, 0.4521], ["B", 0.987, 0.9918, 0.6339], ["O", 0.8891, 0.0199, 0.9348], ["B", 0.4526, 0.8235, 0.1044], ["B", 0.5718, 0.3008, 0.8681], ["O", 0.9483, 0.7769, 0.4625], ["O", 0.275, 0.6587, 0.2933], ["B", 0.9695, 0.2134, 0.2828], ["B", 0.1103, 0.3376, 0.3607], ["B", 0.8439, 0.3023, 0.6283], ["O", 0.6231, 0.0206, 0.6179], ["O", 0.1103, 0.6071, 0.188], ["B", 0.2013, 0.694, 0.6035], ["O", 0.3621, 0.7697, 0.0633], ["B", 0.0631, 0.6545, 0.08], ["O", 0.375, 0.2961, 0.6245], ["B", 0.5452, 0.5075, 0.1324], ["O", 0.0932, 0.5675, 0.7808], ["O", 0.4061, 0.0747, 0.3377], ["O", 0.4058, 0.8392, 0.8013], ["O", 0.9703, 0.6014, 0.5195], ["Dy", 0.0746, 0.4659, 0.6034], ["O", 0.6892, 0.8545, 0.538], ["B", 0.9843, 0.7188, 0.5781], ["O", 0.5591, 0.8385, 0.9269], ["B", 0.3425, 0.2572, 0.5145], ["O", 0.5706, 0.4143, 0.2072], ["O", 0.3762, 0.3167, 0.4222], ["O", 0.1606, 0.3868, 0.7762], ["B", 0.6683, 0.4171, 0.2937], ["O", 0.7592, 0.5982, 0.8088], ["B", 0.745, 0.2344, 0.8094], ["O", 0.5548, 0.2496, 0.9726], ["B", 0.6159, 0.9433, 0.5302], ["B", 0.6074, 0.2093, 0.0717], ["O", 0.2789, 0.1587, 0.504], ["O", 0.0016, 0.3054, 0.3511], ["O", 0.9405, 0.3532, 0.6336], ["O", 0.0321, 0.9572, 0.7281], ["O", 0.4542, 0.5232, 0.0696], ["O", 0.1188, 0.776, 0.3012], ["O", 0.2934, 0.7457, 0.655], ["O", 0.1402, 0.7094, 0.0173], ["O", 0.2341, 0.0588, 0.8678], ["O", 0.0469, 0.9036, 0.9617], ["O", 0.7016, 0.7951, 0.3419], ["O", 0.8727, 0.2206, 0.2139], ["O", 0.2353, 0.9102, 0.2055], ["Dy", 0.3218, 0.518, 0.4154], ["B", 0.155, 0.4901, 0.8458], ["O", 0.6299, 0.9941, 0.0377], ["Dy", 0.2912, 0.5862, 0.0888], ["B", 0.7853, 0.0391, 0.8967], ["B", 0.5141, 0.8114, 0.8105], ["O", 0.157, 0.402, 0.4453], ["O", 0.773, 0.3967, 0.2349], ["O", 0.6808, 0.5179, 0.3581], ["Dy", 0.7581, 0.7749, 0.7405], ["Dy", 0.4784, 0.244, 0.2911], ["O", 0.6029, 0.198, 0.5153], ["O", 0.6341, 0.5907, 0.1296], ["O", 0.2122, 0.5955, 0.5463], ["O", 0.5421, 0.7689, 0.159], ["O", 0.173, 0.2414, 0.9252], ["O", 0.518, 0.1668, 0.6916], ["O", 0.3277, 0.2525, 0.1853], ["O", 0.262, 0.0271, 0.6688], ["O", 0.7737, 0.3114, 0.5271], ["B", 0.6302, 0.7065, 0.1447], ["B", 0.201, 0.1315, 0.9559], ["O", 0.7035, 0.2449, 0.1184], ["O", 0.9151, 0.7362, 0.6662], ["Dy", 0.2182, 0.0988, 0.2526], ["O", 0.0281, 0.1162, 0.2849], ["B", 0.2671, 0.3372, 0.2264], ["O", 0.6457, 0.312, 0.364], ["B", 0.3034, 0.057, 0.5652], ["B", 0.9377, 0.6652, 0.4189], ["B", 0.1688, 0.6794, 0.2642], ["B", 0.6795, 0.2754, 0.4749], ["O", 0.3805, 0.9875, 0.5255], ["O", 0.8087, 0.2324, 0.7188], ["O", 0.9581, 0.6346, 0.047], ["O", 0.4784, 0.3276, 0.7993], ["O", 0.8859, 0.8248, 0.8734], ["B", 0.6318, 0.9241, 0.9433], ["O", 0.1629, 0.9553, 0.3806], ["Dy", 0.0485, 0.7527, 0.8187], ["O", 0.4981, 0.543, 0.4213], ["B", 0.7856, 0.289, 0.1908], ["B", 0.3041, 0.8017, 0.7587], ["Dy", 0.8314, 0.575, 0.1565]]}, "run_times": ["r²SCAN and HSE06 on the channel's crystal in our DFT code (8 atoms): 8 s on 16 vCPUs (Intel Xeon).", "melt, quench and vibrations of the glass with PET-MAD, 6 runs (125 atoms): 2,394 to 2,657 s each on 4 vCPUs (AMD EPYC).", "r²SCAN relaxation of the glass in our DFT code, 6 runs (125 atoms): 428 to 557 s each on 16 vCPUs (AMD EPYC, Intel Xeon).", "levels of the glass in our DFT code, once with HSE06 and twice with dielectric-dependent PBE0, 6 runs (125 atoms): 253 to 632 s each on 16 vCPUs (AMD EPYC, Intel Xeon).", "melt and quench of the insulator on the channel with PET-MAD, 10 runs (295 atoms): 1,075 to 2,042 s each on 16 vCPUs (AMD EPYC, Intel Xeon).", "r²SCAN relaxation of the stack in our DFT code, 10 runs (391 atoms): 254 to 559 s each on 16 vCPUs (AMD EPYC, Intel Xeon)."]}